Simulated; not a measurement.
{"material": "Pm-3m TmTl(100) on I4/mcm Co₂B(211)", "family": "joints between two conductors", "design": {"substrate": "Co2B", "film": "TmTl", "fit": 1}, "method": "One abrupt interface between two stoichiometric slabs in vacuum, at 0 K, with the film strained to the substrate. Indices are on the axes of each space group's standard setting. Each crystal was relaxed beforehand in r²SCAN+rVV10 in VASP. The learned potential PET-MAD ranked its faces and endings, and with D3 chose the arrangement, and but for magnetic metals and some other magnets set the film's thinning and inner displacements and each slab's far face, which DFT holds as they are. r²SCAN+rVV10 in our DFT code (PAW, 480 eV, dipole correction) relaxed up to 6 Å on each side of the interface, and the same atoms of each slab alone, for up to three pairs of endings. The values are those of the pair with the highest work of separation less the cost of its two cuts, which is the potential's less what the bare slabs gain in DFT.", "check_against_measurements": {"summary": "The works were compared with published values for 30 pairs. The 6 pairs of solid elements, whose values rest on estimated surface energies, were 0.27 J/m² off (root mean square), but the 24 of a metal on a carbide, nitride or boride, mostly measured as liquid drops and then raised by 28% (the median by which the solid metals' calculated surface energies exceed their liquids' measured surface tensions), were 1.3 J/m² too high on average, and their differences hardly beat predicting none (1.15 against 1.26 J/m²). The work functions of 41 faces, nearly all of elements, were 0.31 eV off, and 0.11 eV too low on average. Works between other compounds, and the distance, are unchecked. About a fifth of the library was added after this comparison: most of its magnets, ordered alloys and semimetals, every crystal of over 24 atoms, and those with Pr, Nd or a noble gas.", "properties": {"work of separation": {"bar": "missed, with an error in a change of 1.18 J/m², against a bar of 0.45 and 1.44 for predicting no change", "least_change_taken_as_resolved": "1.45 J/m²"}, "contact potential": {"bar": "missed, with an error in a change of 0.41 eV, against a bar of 0.30 and 0.82 for predicting no change", "least_change_taken_as_resolved": "0.45 eV"}}}, "known_limit": "Where our DFT code holds a lanthanide's 4f shell in the core, it uses pslibrary's PAW files with an added f projector. That projector was set by agreement with VASP, so a repeat in VASP isn't wholly independent.", "warnings": ["The 4f electrons of Tm are held in the core, as for a trivalent atom, by pslibrary's PAW files with an added f projector that was set by agreement with VASP.", "Nothing tests how far the two crystals would react in time, or whether this interface could be grown. Other faces, endings or oxygen contents can give very different values."], "caution": "Some of these results are doubtful; see the notes after them.", "substrate": {"formula": "Co2B", "space_group": "I4/mcm", "lattice_lengths_A": [4.914, 4.914, 4.244], "face": "(211)", "cells_in_the_ending": 1, "outer_planes_before_relaxing": "CoB, Co₂ at 0.5 Å, CoB at 0.9 Å, CoB at 2.0 Å", "on_the_relaxed_bare_face": "each element's outermost atom lies at a depth of 0.0 Å for B and 0.2 Å for Co", "bare_work_function_eV": 5.02}, "film": {"formula": "TmTl", "space_group": "Pm-3m", "lattice_lengths_A": [3.707, 3.707, 3.707], "face": "(100)", "cells_in_the_ending": 1, "outer_planes_before_relaxing": "Tm, Tl at 1.9 Å", "on_the_relaxed_bare_face": "each element's outermost atom lies at a depth of 0.0 Å for Tm and 1.8 Å for Tl", "note": "The lattice lengths are the unstrained crystal's, and the bare levels the strained film's.", "bare_work_function_eV": 3.49}, "fit": "4 cells of TmTl(100) on 2 of Co₂B(211), with [001] along [11-3], in 52.5 Å² and 104 atoms; the film is strained by −1.6% and −2.9% in the plane and +5.0% along its normal", "values": {"work_of_separation_J_per_m2": 4.41, "shortest_distance_across_A": 2.52, "contact_potential_eV": -1.52}, "standard_errors": {}, "definitions": {"work_of_separation_J_per_m2": "The energy to part the interface into two relaxed slabs, with the film still strained.", "shortest_distance_across_A": "The shortest distance between an atom of the substrate and one of the film.", "contact_potential_eV": "The film's work function less the substrate's, on the bare faces that join."}, "search": ["the learned potential PET-MAD, with D3's dispersion, relaxed 32 placings of 2 pairs of endings, and has a work of separation of 4.38 J/m² for this one", "Co₂B ends, before relaxing and in one cell of its face, in CoB, Co₂ at 0.5 Å, CoB at 0.9 Å, CoB at 2.0 Å", "TmTl ends, before relaxing and in one cell of its face, in Tm, Tl at 1.9 Å", "the potential has no spin, and was given Ni in place of Co and Y in place of Tm", "in the search, ferromagnetic Co₂B kept its bulk's structure throughout"], "other_endings": [], "bonding": "shortest distance across 2.52 Å (Tm–Co, the film's atom first); contacts within 1.17 times their covalent radii and 0.7 Å of both atoms' shortest: Tm–Co 30.5 per nm² at 2.52–3.27 Å, Tm–B 11.4 per nm² at 2.59–2.68 Å", "structure": {"cell_A": [[3.318, 6.449, 0.0], [-4.825, 6.449, 0.0], [0.0, 0.0, 40.32]], "symbols": "B Co Co Co Co B B Co Co Co Co B B Co Co Co Co B B Co Co Co Co B B Co Co Co Co B B Co Co Co Co B B Co Co Co Co B B Co Co Co Co B B Co Co Co Co B B Co Co Co Co B B Co Co Co Co B B Co Co Co Co B Tl Tm Tl Tm Tl Tm Tl Tm Tl Tm Tl Tm Tl Tm Tl Tm Tl Tm Tl Tm Tl Tm Tl Tm Tl Tm Tl Tm Tl Tm Tl Tm", "substrate_atoms": 72, "positions_from_the_learned_potential_A": [[0.9, 3.12, 6.83], [3.05, 6.1, 6.99], [-1.88, 9.87, 7.3], [-2.99, 7.74, 7.32], [0.97, 5.07, 7.64], [-0.95, 8.04, 7.8], [-2.06, 6.52, 8.78], [0.84, 3.05, 8.94], [-4.1, 6.82, 9.25], [-1.88, 11.14, 9.28], [-1.99, 8.47, 9.59], [0.9, 4.99, 9.75], [-0.2, 3.47, 10.73], [1.94, 6.44, 10.89], [1.83, 3.77, 11.21], [0.73, 1.64, 11.23], [-0.13, 5.41, 11.55], [-2.06, 8.39, 11.7], [-3.17, 6.86, 12.68], [-0.27, 3.39, 12.84], [-1.13, 7.17, 13.16], [1.83, 5.03, 13.18], [-3.1, 8.81, 13.5], [-0.2, 5.34, 13.66], [-2.06, 10.26, 14.63], [-3.24, 6.79, 14.79], [0.73, 4.12, 15.11], [-1.13, 8.43, 15.13], [2.83, 5.76, 15.45], [-3.17, 8.74, 15.61], [-4.27, 7.21, 16.58], [-2.13, 10.19, 16.74], [-2.24, 7.52, 17.06], [0.73, 5.38, 17.08], [0.62, 2.71, 17.4], [2.76, 5.69, 17.56], [0.15, 9.57, 6.83], [-1.02, 6.1, 6.99], [-1.13, 3.43, 7.3], [1.08, 7.74, 7.32], [-3.1, 5.07, 7.64], [-0.2, 1.6, 7.8], [2.01, 6.52, 8.78], [0.08, 9.49, 8.94], [-0.02, 6.82, 9.25], [-1.13, 4.69, 9.28], [-1.24, 2.02, 9.59], [-3.17, 4.99, 9.75], [-0.95, 9.92, 10.73], [-2.13, 6.44, 10.89], [-2.24, 3.77, 11.21], [-0.02, 8.09, 11.23], [-0.89, 11.86, 11.55], [-1.31, 1.94, 11.7], [0.9, 6.86, 12.68], [-1.02, 9.84, 12.84], [-0.38, 0.72, 13.16], [-2.24, 5.03, 13.18], [0.97, 8.81, 13.5], [-0.95, 11.79, 13.66], [-1.31, 3.81, 14.63], [0.84, 6.79, 14.79], [-0.02, 10.57, 15.11], [-0.38, 1.98, 15.13], [-1.24, 5.76, 15.45], [0.9, 8.74, 15.61], [-0.2, 7.21, 16.58], [-1.38, 3.74, 16.74], [1.83, 7.52, 17.06], [-3.34, 5.38, 17.08], [-0.13, 9.16, 17.4], [-1.31, 5.69, 17.56], [-2.23, 6.4, 33.49], [-1.44, 3.99, 31.64], [-2.23, 6.41, 29.68], [-1.44, 3.99, 27.65], [-2.23, 6.4, 25.71], [-1.42, 4.0, 23.72], [-2.05, 6.35, 21.59], [-1.44, 3.8, 19.36], [-0.57, 9.63, 33.49], [0.22, 7.21, 31.64], [-0.57, 9.63, 29.68], [0.22, 7.21, 27.65], [-0.57, 9.63, 25.71], [0.21, 7.22, 23.75], [-0.39, 9.56, 21.61], [0.14, 7.11, 19.32], [1.01, 4.79, 33.49], [-3.03, 8.82, 31.64], [1.01, 4.8, 29.68], [-3.02, 8.82, 27.65], [1.01, 4.79, 25.71], [-3.05, 8.79, 23.4], [0.85, 4.9, 21.59], [-2.32, 10.13, 19.27], [-0.65, 1.57, 33.49], [-1.37, 12.05, 31.64], [-0.65, 1.57, 29.68], [-1.37, 12.05, 27.65], [-0.65, 1.57, 25.71], [-1.38, 12.01, 23.43], [-0.86, 1.6, 21.62], [-4.0, 7.01, 19.26]], "relaxed_positions_A": [[0.9, 3.12, 6.83], [3.05, 6.1, 6.99], [-1.88, 9.87, 7.3], [-2.99, 7.74, 7.32], [0.97, 5.07, 7.64], [-0.95, 8.04, 7.8], [-2.06, 6.52, 8.78], [0.84, 3.05, 8.94], [-4.1, 6.82, 9.25], [-1.88, 11.14, 9.28], [-1.99, 8.47, 9.59], [0.9, 4.99, 9.75], [-0.2, 3.47, 10.73], [1.94, 6.44, 10.89], [1.83, 3.77, 11.21], [0.73, 1.64, 11.23], [-0.13, 5.41, 11.55], [-2.06, 8.39, 11.7], [-3.17, 6.86, 12.68], [-0.26, 3.39, 12.84], [-1.13, 7.17, 13.16], [1.82, 5.04, 13.17], [-3.09, 8.81, 13.51], [-0.21, 5.33, 13.66], [-2.03, 10.29, 14.57], [-3.24, 6.78, 14.81], [0.73, 4.11, 15.12], [-1.13, 8.41, 15.15], [2.82, 5.79, 15.44], [-3.17, 8.69, 15.65], [-4.27, 7.17, 16.65], [-2.12, 10.21, 16.63], [-2.22, 7.58, 17.17], [0.71, 5.3, 17.2], [0.61, 2.73, 17.37], [2.75, 5.75, 17.48], [0.15, 9.57, 6.83], [-1.02, 6.1, 6.99], [-1.13, 3.43, 7.3], [1.08, 7.74, 7.32], [-3.1, 5.07, 7.64], [-0.2, 1.6, 7.8], [2.01, 6.52, 8.78], [0.08, 9.49, 8.94], [-0.02, 6.82, 9.25], [-1.13, 4.69, 9.28], [-1.24, 2.02, 9.59], [-3.17, 4.99, 9.75], [-0.95, 9.92, 10.73], [-2.13, 6.44, 10.89], [-2.24, 3.77, 11.21], [-0.02, 8.09, 11.23], [-0.89, 11.86, 11.55], [-1.31, 1.94, 11.7], [0.9, 6.86, 12.68], [-1.01, 9.83, 12.84], [-0.37, 0.72, 13.16], [-2.24, 5.03, 13.18], [0.98, 8.8, 13.51], [-0.96, 11.78, 13.65], [-1.29, 3.83, 14.6], [0.82, 6.79, 14.82], [-0.02, 10.56, 15.12], [-0.38, 1.96, 15.14], [-1.25, 5.78, 15.45], [0.92, 8.7, 15.64], [-0.21, 7.16, 16.69], [-1.37, 3.77, 16.7], [1.85, 7.57, 17.18], [-3.37, 5.3, 17.18], [-0.13, 9.19, 17.35], [-1.32, 5.78, 17.49], [-2.24, 6.39, 33.25], [-1.45, 3.98, 31.4], [-2.24, 6.4, 29.44], [-1.45, 3.98, 27.41], [-2.24, 6.4, 25.46], [-1.43, 3.99, 23.58], [-2.09, 6.32, 21.55], [-1.36, 3.79, 19.28], [-0.58, 9.62, 33.25], [0.2, 7.2, 31.4], [-0.58, 9.62, 29.44], [0.21, 7.2, 27.41], [-0.59, 9.62, 25.46], [0.19, 7.21, 23.61], [-0.39, 9.6, 21.54], [0.09, 7.15, 19.31], [1.0, 4.78, 33.25], [-3.04, 8.81, 31.4], [1.0, 4.79, 29.44], [-3.04, 8.81, 27.41], [1.0, 4.78, 25.46], [-3.05, 8.79, 23.32], [0.89, 4.87, 21.53], [-2.26, 10.16, 19.14], [-0.66, 1.56, 33.25], [-1.38, 12.04, 31.4], [-0.66, 1.56, 29.44], [-1.38, 12.04, 27.41], [-0.66, 1.56, 25.46], [-1.38, 12.01, 23.37], [-0.87, 1.57, 21.6], [-4.02, 7.08, 19.23]], "largest_force_eV_per_A": 0.064}, "notes_on_the_results": {"warnings": ["The joined cell has rearranged, moving an atom of Tm in TmTl by 1.7 Å, and another search could end elsewhere."]}, "run_times": ["structure search with the learned potential PET-MAD and D3 (104 atoms): 218 s on 16 vCPUs (AMD EPYC).", "r²SCAN+rVV10 relaxation of a slab in our DFT code (104 atoms): 1,850 s on 16 vCPUs (AMD EPYC).", "r²SCAN+rVV10 single point of a slab in our DFT code (104 atoms): 1,581 s on 60 vCPUs (Intel Xeon).", "r²SCAN+rVV10 relaxation of a slab in our DFT code, 2 runs (32 to 72 atoms): 73 to 280 s each on 16 vCPUs (AMD EPYC, Intel Xeon).", "r²SCAN+rVV10 single point of a slab in our DFT code, 2 runs (32 to 72 atoms): 33 to 798 s each on 16 vCPUs (AMD EPYC)."]}